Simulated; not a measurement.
{"formula": "NaLi2PuCl6", "space_group": "R3", "property": "band gap", "method": {"name": "HSE06, without phonons or spin–orbit coupling", "program": "dft", "known_error": "We have no test on such magnets, and in our tests on four magnetic dioxides of actinides HSE06 missed the measured gap by 0.3 eV on average."}, "notes": ["Spin–orbit coupling, which is left out, splits a partly filled f shell, and may change this gap markedly.", "Coordinates of k are in the reciprocal axes of the conventional cell.", "The remaining notes are on the crystal's structure and ground state.", "A partly filled 5f shell has several states in r²SCAN, and a calculation can end in one that is up to 0.1 eV per atom above the lowest, with another gap and another ranking of the magnetic orders.", "r²SCAN puts the filled 5f levels of plutonium too high and the empty ones too low, so the real gap may be much wider than r²SCAN's, as it was by 1.5 to 2 eV in our tests of three dioxides.", "r²SCAN can choose the wrong magnetic order, or give one to a crystal that really has none."], "caution": "The crystal's structure or ground state is in some doubt; see the notes after the results.", "structure": {"cell": {"a": 6.711, "c": 18.218}, "sites": [["Na", "3a", 0, 0, 0], ["Li", "3a", 0, 0, 0.2026], ["Li", "3a", 0, 0, 0.7063], ["Pu", "3a", 0, 0, 0.5058], ["Cl", "9b", 0.0349, 0.3422, 0.7721], ["Cl", "9b", 0.0456, 0.7031, 0.2712]], "relaxed_in": "r²SCAN", "starting_structure": "a calculated one from the Alexandria database"}, "values": {"band_gap_eV": 3.75, "gap_type": "direct", "valence_top_at": "zone-boundary point k = (0.5, 0, 0.5)", "conduction_bottom_at": "zone-boundary point k = (0.5, 0, 0.5)", "least_direct_gap_eV": 3.75, "band_gap_with_spin_orbit_eV": null}, "ground_state": {"method": "r²SCAN", "program": "dft", "energy_above_hull_meV_per_atom": 26, "band_gap_eV": 1.14, "band_gap_with_spin_orbit_eV": 0.98, "magnetic_order": "ferromagnetic", "kind_of_order_is_decided_in_this_method": false}, "notes_on_the_results": {"notes": ["Both edges belong to the majority spin.", "The valence bands are as high at the zone-boundary point k = (0, 0.5, 1), to within 0.01 eV.", "HSE06 with spin–orbit coupling isn't set up here for magnets. The change that the coupling makes in r²SCAN would leave a gap of 3.59 eV, but what it does to this partly filled shell there needn't hold in HSE06.", "The remaining notes are on the crystal's structure and ground state.", "The ground state's moments on plutonium are the spins alone, without the orbital moments that spin–orbit coupling brings. The real moments on plutonium, and their order, may be quite different, or they may vanish.", "The magnetic order is undecided, since the lowest states are too close to rank with confidence.", "A distortion to a lower symmetry strains the crystal by up to 0.2% and shifts atoms by up to 0.05 Å, which is averaged out in the structure that is given."]}, "run_times": {"this_property": ["HSE06 single point with band energies, 2 runs (10 atoms, 3×3×3 k-mesh, bands at 12 k-points, spin-polarised): 8.9 to 9.8 min each on 16 vCPUs (Intel Xeon).", "PBEsol+U single point, 2 runs (10 atoms, 12 k-points, spin-polarised): 11 to 79 s each on 4 vCPUs (Intel Xeon).", "PBEsol+U search for the lowest filling of the orbitals (10 atoms, 12 k-points, spin-polarised, light settings): 2.7 min on 4 vCPUs (Intel Xeon).", "Together these used 5.3 vCPU-hours."]}}